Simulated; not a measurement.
{"material": "amorphous SiO₂/largely crystalline HfO₂ with an oxide layer of 75% Sc and 25% Mg", "family": "dipole layers between amorphous silica and largely crystalline hafnia", "design": {"dopant": "Mg", "codopant": "Sc", "share": 75}, "added_cations_1e14_per_cm2": {"Mg": 1.81, "Sc": 5.44}, "method": "Learned potentials made this structure. NEP89 quenched the two films, and PET-MAD relaxed them, and then, with every mass set to 25 u, melted the middle of the stack at 5000 K, held it at 3200 K for 4.5 ps, cooled it to 1400 K in 9 ps and then to 100 K, and relaxed it. r²SCAN at 500 eV (PAW, Γ point, dipole correction) then relaxed it for up to 12 steps, towards 0.12 eV/Å. Atoms tagged 0 stayed where the potentials put them, and those tagged 2 moved as one body. The undoped stacks' and crystalline oxides' values were calculated beforehand in the DFT code, with the same PAW files. A threshold shift is the vacuum step of a blank, which is the same stack with a layer of HfO₂, less this stack's.", "check_against_measurements": "This method missed its check: for six elements, differences between mean shifts were 0.32 V off, where 0.25 was allowed and predicting no change gives 0.44. That supports a large change's direction, and not its size. The other quantities are unchecked. Measured with Sc alone, in other stacks: −0.05 V for a whole film of its oxide, with fixed charge taken out (Adachi et al., ECS Transactions 11(4), 157, 2007).", "limits": "There is no silicon channel, gate metal or fixed charge, and the layer was put at the interface by hand. The potentials have no explicit long-range electrostatics. PET-MAD's energies favour large dipoles more than r²SCAN's do, so it probably exaggerates differences between layers. The slab's free faces can set its gap. The melt's height is fixed by an assumed volume for each oxide, which the added thickness mostly repeats.", "note": "This is one small glass. Its step scatters from glass to glass by 0.6 to 1.2 V, depending on the layer, so only the mean of many is a prediction. A state's shares are as the DFT code divides it among the atoms, and another division would give other shares.", "zero_of_the_shifts": "The blank only adds HfO₂ to HfO₂, which should shift nothing, yet its vacuum step lies 0.26 ± 0.05 V from that of the stack with no layer, for an unknown cause. So the zero of these shifts is unsure by about that much, and those from the blank were mostly more negative than the measured ones. This layer's mean shift is negative from the blank and positive from the stack with no layer, so the calculation doesn't show which way it moves a threshold.", "threshold_shift_of_all_cells_V": {"mean": -0.183, "standard_error": 0.07, "cells": 128, "mean_from_the_stack_with_no_layer": 0.082}, "r2SCAN": {"vacuum_step_hafnia_less_silica_eV": -1.489, "slab_gap_eV": 3.916, "highest_filled_state_shares": {"Si": 0.03, "O": 0.93, "Hf": 0.0, "Sc": 0.04, "Mg": 0.0}, "lowest_empty_state_shares": {"Si": 0.01, "O": 0.39, "Hf": 0.55, "Sc": 0.05, "Mg": 0.0}, "threshold_shift_V": 0.097, "largest_force_left_eV_per_angstrom": 0.08, "dopants": {"Mg": {"effective_coordination_number": 4.06, "oxygen_bond_angstrom": 2.096, "share_of_its_oxygens_on_Si": 0.0, "share_of_its_oxygens_on_Hf": 1.0}, "Sc": {"effective_coordination_number": 4.73, "oxygen_bond_angstrom": 2.059, "share_of_its_oxygens_on_Si": 0.24, "share_of_its_oxygens_on_Hf": 0.88}}, "Si_O_Si_bridges": 45, "oxygens_on_one_Si": 7, "O_O_bonds": 0}, "structure_from_the_learned_potentials": {"cell_angstrom": [10.5, 10.5, 28.0], "elements": "Si O O O O O O O O O Si Si O Si O O O O O Si O O Si Si Si O O Si O O O O O Si Si Si Si O O O Si O Si O O Si O Si O O O O O O O Si Si O O Si O Si Si O O Si O O O O O Si Hf Hf O Hf Hf O O O Hf O Hf O O O O O O O O O O O Hf Hf O O O O O O O O O O O Hf O O O Hf O Hf Hf O Hf O O Hf O Hf Hf O O Hf O O Hf O O Hf Hf O Hf O O O Hf O Hf O O Hf O Sc Sc O O Sc Sc O O Sc O Mg O O Sc O O O Mg", "tags": "0100100000001111101000011001101000111101010101101010101100100110000111101112121222122222222111221122211212211212121112121222111221112121111212211111111111111111111", "positions_angstrom": [[1.001, 0.464, 6.025], [0.707, 9.397, 9.981], [0.733, 9.462, 5.398], [10.414, 1.648, 5.684], [2.611, 9.222, 12.254], [9.079, 9.995, 8.362], [3.467, 5.588, 7.237], [7.79, 6.24, 5.037], [2.524, 7.428, 5.412], [0.857, 7.606, 7.35], [3.625, 1.691, 6.489], [9.263, 5.832, 5.62], [7.285, 1.166, 12.34], [3.882, 8.667, 13.005], [5.772, 3.206, 11.527], [8.063, 3.812, 12.116], [7.033, 6.172, 11.752], [1.061, 4.887, 7.587], [1.534, 0.741, 11.462], [0.24, 6.236, 7.98], [2.949, 3.075, 6.975], [9.174, 3.035, 7.717], [0.988, 7.881, 5.748], [8.138, 5.208, 11.182], [2.206, 4.092, 10.816], [4.939, 6.402, 5.089], [7.831, 2.153, 5.659], [0.415, 1.8, 11.057], [0.251, 6.346, 9.589], [4.55, 7.909, 7.169], [4.597, 1.784, 9.81], [6.599, 3.22, 7.717], [0.977, 0.293, 7.631], [2.572, 4.368, 7.85], [7.231, 2.509, 11.463], [0.05, 10.433, 8.93], [0.483, 6.418, 11.185], [7.21, 9.07, 10.234], [10.41, 6.859, 5.027], [5.155, 8.182, 11.955], [3.802, 6.824, 6.204], [7.714, 2.333, 9.934], [9.294, 2.764, 6.093], [8.093, 4.784, 9.6], [5.089, 1.95, 5.821], [5.669, 8.52, 10.439], [2.92, 4.381, 9.413], [7.906, 3.385, 8.694], [0.846, 3.304, 10.58], [3.947, 0.714, 7.722], [4.63, 9.577, 14.099], [9.305, 6.053, 7.244], [10.161, 1.272, 9.739], [6.349, 5.993, 7.199], [1.79, 5.455, 11.662], [4.454, 2.271, 11.331], [7.565, 9.588, 8.693], [6.233, 4.165, 5.262], [0.686, 7.802, 11.851], [6.339, 5.727, 5.592], [6.504, 0.295, 8.467], [4.945, 0.47, 8.945], [1.067, 9.532, 11.651], [2.498, 0.951, 5.577], [7.126, 8.416, 7.674], [6.422, 2.822, 6.13], [9.533, 4.225, 5.367], [9.673, 5.561, 11.791], [5.577, 7.201, 9.486], [3.186, 3.196, 11.68], [4.65, 9.637, 9.829], [5.906, 7.376, 7.904], [1.972, 2.84, 18.832], [9.088, 3.68, 18.853], [1.086, 3.854, 14.268], [8.948, 7.055, 22.544], [5.205, 8.466, 18.686], [1.945, 8.309, 20.96], [9.137, 5.111, 15.067], [1.948, 0.335, 21.154], [3.697, 9.722, 21.443], [5.447, 8.31, 20.962], [7.254, 5.856, 16.698], [0.2, 5.905, 22.968], [3.697, 3.098, 22.915], [8.948, 5.583, 21.158], [0.197, 8.345, 22.916], [5.446, 3.059, 20.958], [7.193, 3.097, 22.914], [7.197, 8.348, 22.919], [3.699, 0.658, 22.968], [3.627, 9.632, 19.333], [0.959, 7.007, 17.998], [10.294, 9.906, 12.67], [3.698, 4.47, 21.443], [0.197, 9.72, 21.446], [0.343, 4.348, 19.455], [6.261, 5.878, 14.965], [0.198, 3.097, 22.913], [7.196, 0.658, 22.973], [1.948, 3.06, 20.958], [7.439, 9.399, 19.154], [1.342, 4.047, 17.196], [3.698, 5.908, 22.971], [3.197, 4.561, 19.079], [8.946, 8.31, 20.962], [5.449, 0.334, 21.154], [0.641, 2.65, 16.027], [3.6, 7.318, 18.232], [5.446, 5.584, 21.155], [1.448, 6.422, 15.516], [7.197, 9.72, 21.448], [6.036, 1.42, 17.15], [1.949, 7.055, 22.542], [5.885, 2.79, 18.705], [7.759, 1.926, 18.873], [7.722, 1.939, 16.178], [8.946, 0.333, 21.159], [8.806, 0.223, 16.934], [5.448, 1.805, 22.542], [6.533, 6.956, 18.186], [8.947, 1.806, 22.543], [5.447, 7.055, 22.544], [7.196, 5.909, 22.968], [1.905, 1.481, 16.938], [5.545, 0.88, 13.981], [7.172, 4.32, 19.41], [0.198, 0.658, 22.969], [1.948, 1.807, 22.542], [5.412, 9.368, 16.993], [0.152, 9.566, 19.308], [2.601, 5.46, 14.234], [7.196, 4.471, 21.443], [0.022, 1.869, 18.95], [0.198, 4.471, 21.443], [4.378, 4.662, 13.515], [3.576, 4.995, 15.945], [9.295, 3.036, 16.942], [9.155, 0.398, 18.864], [1.95, 5.585, 21.152], [2.555, 5.746, 17.562], [3.693, 8.349, 22.914], [8.946, 3.059, 20.96], [9.642, 3.875, 13.624], [3.92, 2.13, 18.61], [7.342, 9.362, 16.485], [1.909, 8.521, 18.948], [9.51, 2.111, 14.716], [6.386, 3.964, 16.997], [5.569, 6.206, 13.151], [5.164, 3.819, 15.193], [6.754, 2.672, 14.581], [3.647, 7.152, 13.618], [8.993, 0.581, 13.337], [4.299, 1.918, 15.138], [4.002, 1.036, 16.926], [9.908, 2.132, 12.287], [7.372, 0.119, 14.852], [10.156, 6.496, 16.417], [4.536, 1.043, 12.32], [8.434, 7.66, 16.312], [8.949, 5.64, 17.905], [8.332, 7.418, 19.155]]}, "structure_after_r2SCAN": {"cell_angstrom": [10.5, 10.5, 28.0], "elements": "Si O O O O O O O O O Si Si O Si O O O O O Si O O Si Si Si O O Si O O O O O Si Si Si Si O O O Si O Si O O Si O Si O O O O O O O Si Si O O Si O Si Si O O Si O O O O O Si Hf Hf O Hf Hf O O O Hf O Hf O O O O O O O O O O O Hf Hf O O O O O O O O O O O Hf O O O Hf O Hf Hf O Hf O O Hf O Hf Hf O O Hf O O Hf O O Hf Hf O Hf O O O Hf O Hf O O Hf O Sc Sc O O Sc Sc O O Sc O Mg O O Sc O O O Mg", "tags": "0100100000001111101000011001101000111101010101101010101100100110000111101112121222122222222111221122211212211212121112121222111221112121111212211111111111111111111", "positions_angstrom": [[1.001, 0.464, 6.025], [0.743, 9.385, 9.966], [0.733, 9.462, 5.398], [10.414, 1.648, 5.684], [2.694, 9.217, 12.256], [9.079, 9.995, 8.362], [3.467, 5.588, 7.237], [7.79, 6.24, 5.037], [2.524, 7.428, 5.412], [0.857, 7.606, 7.35], [3.625, 1.691, 6.489], [9.263, 5.832, 5.62], [7.383, 1.14, 12.309], [3.97, 8.676, 13.012], [5.85, 3.176, 11.522], [8.142, 3.811, 12.094], [7.186, 6.224, 11.727], [1.061, 4.887, 7.587], [1.615, 0.728, 11.415], [0.24, 6.236, 7.98], [2.949, 3.075, 6.975], [9.174, 3.035, 7.717], [0.988, 7.881, 5.748], [8.242, 5.204, 11.169], [2.295, 4.066, 10.8], [4.939, 6.402, 5.089], [7.831, 2.153, 5.659], [0.49, 1.788, 11.023], [0.266, 6.35, 9.585], [4.55, 7.909, 7.169], [4.607, 1.781, 9.816], [6.599, 3.22, 7.717], [0.977, 0.293, 7.631], [2.572, 4.368, 7.85], [7.313, 2.5, 11.455], [0.059, 10.413, 8.924], [0.572, 6.398, 11.169], [7.227, 9.074, 10.229], [10.41, 6.859, 5.027], [5.235, 8.217, 11.948], [3.802, 6.824, 6.204], [7.754, 2.317, 9.917], [9.294, 2.764, 6.093], [8.139, 4.776, 9.593], [5.089, 1.95, 5.821], [5.688, 8.529, 10.42], [2.994, 4.358, 9.395], [7.906, 3.385, 8.694], [0.944, 3.276, 10.535], [3.947, 0.714, 7.722], [4.742, 9.582, 14.097], [9.305, 6.053, 7.244], [10.195, 1.255, 9.736], [6.349, 5.993, 7.199], [1.889, 5.442, 11.619], [4.526, 2.251, 11.346], [7.565, 9.588, 8.693], [6.233, 4.165, 5.262], [0.785, 7.783, 11.83], [6.339, 5.727, 5.592], [6.504, 0.295, 8.467], [4.947, 0.472, 8.942], [1.156, 9.516, 11.627], [2.498, 0.951, 5.577], [7.126, 8.416, 7.674], [6.422, 2.822, 6.13], [9.533, 4.225, 5.367], [9.786, 5.52, 11.787], [5.586, 7.199, 9.488], [3.265, 3.193, 11.705], [4.657, 9.632, 9.817], [5.906, 7.376, 7.904], [2.295, 2.823, 18.71], [9.426, 3.695, 18.736], [1.222, 3.848, 14.196], [9.298, 7.036, 22.413], [5.502, 8.361, 18.555], [2.295, 8.29, 20.829], [9.248, 5.13, 15.034], [2.298, 0.315, 21.023], [4.047, 9.702, 21.312], [5.797, 8.29, 20.831], [7.582, 5.822, 16.564], [0.55, 5.886, 22.836], [4.047, 3.079, 22.784], [9.298, 5.563, 21.027], [0.548, 8.326, 22.785], [5.796, 3.039, 20.827], [7.543, 3.078, 22.783], [7.547, 8.328, 22.788], [4.049, 0.639, 22.837], [3.964, 9.593, 19.206], [1.251, 7.006, 17.897], [10.417, 9.883, 12.674], [4.048, 4.451, 21.312], [0.548, 9.701, 21.315], [0.697, 4.355, 19.326], [6.473, 5.909, 14.916], [0.548, 3.078, 22.782], [7.546, 0.639, 22.842], [2.298, 3.041, 20.827], [7.843, 9.399, 18.968], [1.63, 3.994, 17.064], [4.048, 5.888, 22.84], [3.517, 4.553, 18.941], [9.297, 8.29, 20.831], [5.799, 0.314, 21.023], [0.905, 2.577, 15.937], [3.897, 7.276, 18.075], [5.796, 5.565, 21.024], [1.715, 6.37, 15.44], [7.547, 9.701, 21.317], [6.314, 1.358, 17.078], [2.299, 7.035, 22.411], [6.202, 2.77, 18.604], [8.095, 1.923, 18.707], [7.99, 1.962, 16.129], [9.296, 0.314, 21.028], [9.16, 0.266, 16.805], [5.798, 1.786, 22.411], [6.876, 6.902, 18.099], [9.297, 1.786, 22.412], [5.797, 7.036, 22.413], [7.546, 5.889, 22.837], [2.222, 1.452, 16.846], [5.753, 0.84, 13.935], [7.496, 4.299, 19.285], [0.548, 0.638, 22.838], [2.299, 1.788, 22.41], [5.739, 9.272, 16.887], [0.508, 9.578, 19.182], [2.814, 5.386, 14.146], [7.546, 4.452, 21.312], [0.353, 1.886, 18.802], [0.548, 4.451, 21.312], [4.632, 4.706, 13.415], [3.822, 4.927, 15.833], [9.596, 3.072, 16.832], [9.501, 0.395, 18.734], [2.3, 5.566, 21.02], [2.819, 5.712, 17.439], [4.044, 8.329, 22.782], [9.297, 3.04, 20.828], [9.752, 3.853, 13.611], [4.239, 2.121, 18.533], [7.666, 9.376, 16.476], [2.239, 8.515, 18.81], [9.731, 2.068, 14.666], [6.728, 3.911, 16.866], [5.736, 6.301, 13.124], [5.461, 3.846, 15.078], [7.045, 2.674, 14.489], [3.769, 7.148, 13.599], [9.112, 0.569, 13.318], [4.584, 1.956, 15.073], [4.284, 1.05, 16.85], [9.984, 2.136, 12.242], [7.581, 0.09, 14.8], [10.448, 6.5, 16.341], [4.643, 1.021, 12.327], [8.758, 7.675, 16.286], [9.282, 5.636, 17.819], [8.7, 7.425, 18.975]]}, "run_times": ["melt and quench of 2 cells with the learned potential PET-MAD, 64 runs (163 atoms): 2,967 to 6,470 s each on 4 vCPUs (AMD EPYC, Intel Xeon).", "r²SCAN relaxation, 128 runs (163 atoms): 99 to 826 s each on 16 vCPUs (AMD EPYC, Intel Xeon).", "HSE06 single point, 4 runs (163 atoms): 669 to 952 s each on 16 vCPUs (Intel Xeon)."]}